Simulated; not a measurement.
{"material": "amorphous Si₉₀Sr₁₀ oxynitride with 17% N", "family": "silicate, aluminate and oxynitride glasses", "design": {"Al": 0, "Mg": 0, "Sr": 10, "La": 0, "Y": 0, "Sc": 0, "Ta": 0, "Ti": 0, "nitrogen": 17}, "nominal_atomic_percent": {"Si": 32.71, "Sr": 3.63, "O": 52.83, "N": 10.82}, "method": "A learned potential (a NEP fitted to r²SCAN) cooled 16 melts of about 401 atoms from 4151 K at 7 K/ps in LAMMPS. Anions were kept from pairing in the melts, and any percentage of N in the name is of the anions. The densities and neighbours are the potential's, at 300 K, over the 16 that stayed amorphous. The mean coordination counts the anions around a cation, which lie within 2.1 Å of Si and 3.3 Å of Sr, or 0.1 Å more for nitrogen. The neighbours are counted in the same way. The rest are means over small cells, which the potential quenched faster. r²SCAN in the DFT code relaxed the atoms without spin, in a cell whose volume the potential had set, and HSE06 was run on the result. A gap lies between a cell's highest filled and lowest empty levels at Γ, so tail and defect states count. The formation energy is from the elements' crystals and O₂ and N₂ molecules, with no correction. The quench is many orders of magnitude faster than any real melt's, and the glass has no hydrogen or pores, so a deposited film may be denser or lighter. This composition may crystallise, unmix or lose nitrogen when it is really melted.", "check_against_measurements": {"summary": "This method's density was compared with 56 measurements on bulk silicate, aluminate and oxynitride glasses, of which 23 were new after the potential's last refit. It was 4% low on average and 11% low at worst, in the only glass with Ta, and a change between two glasses was off by 3.7% (root mean square). Only one glass had Ti, and every one with nitrogen also had Mg, Sr, Sc, Y or La. The number density is the same quantity over the known mean mass, so it has the same errors. No deposited film was compared, and nor was any gap, formation energy or coordination number.", "properties": {"density": {"bar": "met", "least_change_taken_as_resolved": "8%"}, "number density": {"bar": "met", "least_change_taken_as_resolved": "8%"}}}, "density_g_per_cm3": {"mean": 2.636, "standard_error": 0.011}, "atoms_per_nm3": {"mean": 71.046, "standard_error": 0.304}, "mean_coordination": {"mean": 4.286, "standard_error": 0.009}, "formation_energy_ev_per_atom": {"mean": -2.584, "standard_error": 0.017}, "r2scan_gap_ev": {"mean": 3.697, "standard_error": 0.114}, "hse06_gap_ev": {"mean": 4.597, "standard_error": 0.127}, "each_glass_density_g_per_cm3": [2.695, 2.597, 2.639, 2.629, 2.656, 2.562, 2.676, 2.628, 2.539, 2.644, 2.605, 2.695, 2.626, 2.623, 2.682, 2.675], "neighbours": {"Si": {"O": {"number": 3.12, "distance_angstrom": 1.636}, "N": {"number": 0.887, "distance_angstrom": 1.723}}, "Sr": {"O": {"number": 5.631, "distance_angstrom": 2.731}, "N": {"number": 1.172, "distance_angstrom": 2.763}}}, "small_cells": {"asked": 6, "relaxed": 6, "with_hse06": 6, "whose_relaxation_ended_early": 0, "with_crystalline_order": 0}, "run_times": ["a learned potential's quench at 7 K/ps in LAMMPS, 4 melts to a run, 4 runs (396 to 404 atoms): 3,288 to 3,338 s each on 4 vCPUs (Intel Xeon).", "a learned potential's quench of 6 small cells in LAMMPS (77 atoms): 180 s on 4 vCPUs (Intel Xeon).", "r²SCAN relaxation, 6 runs (77 to 82 atoms): 15 to 201 s each on 16 vCPUs (AMD EPYC, Intel Xeon).", "r²SCAN single point, 6 runs (77 to 82 atoms): 6 to 22 s each on 16 vCPUs (AMD EPYC, Intel Xeon).", "HSE06 single point, 6 runs (77 to 82 atoms): 11 to 36 s each on 16 vCPUs (AMD EPYC, Intel Xeon)."]}